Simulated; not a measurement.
{"formula": "LuNbO4", "space_group": "C2/m", "property": "Seebeck coefficient against doping and temperature", "of": {"carriers": "holes"}, "method": {"name": "Boltzmann equation at a constant relaxation time, on HSE06's bands with spin–orbit coupling", "program": "The DFT code and BoltzTraP2 26.3.1", "known_error": "In our only tests with gaps over 1 eV in r²SCAN, on three oxides and TiCoSb, whose gaps reach 2.2 eV, it fell short of all 14 measured coefficients, typically by a third. Our tests had bands that were fitted to HSE06's levels at fewer k-points."}, "notes": ["Each mass is that of one parabolic band with as many holes and the same conductivity or Seebeck coefficient.", "While one sign of carrier conducts, the coefficient depends on how the relaxation time changes with energy, and not on its length. The second set of values has scattering in proportion to the density of states, which in doped crystals missed measurements by more, nearly always falling short, and sometimes had the wrong sign.", "Doping only moves the Fermi level in the static crystal's bands, which is crude at 10²¹ per cm³. Phonon drag and polarons are left out, and whether the crystal can be so doped or so heated isn't calculated.", "The remaining notes are on the crystal's structure and ground state.", "In a wide-gap oxide of Ti, V, Nb, Ta, Mo or W, the gap in r²SCAN is typically 0 to 15% below the measured edge of absorption, by our tests."], "caution": "Some of these results are doubtful; see the notes after them.", "values": {"net_doping_per_cm3": [1e+18, 1e+19, 1e+20, 1e+21], "seebeck_coefficient_microvolt_per_K": {"300 K": [828, 630, 432, 233], "600 K": [875, 676, 478, 278], "900 K": [896, 698, 499, 299]}, "seebeck_coefficient_with_scattering_by_density_of_states_microvolt_per_K": {"300 K": [857, 659, 461, 268], "600 K": [918, 719, 521, 321], "900 K": [918, 719, 521, 319]}, "seebeck_coefficient_by_axis_microvolt_per_K": {"best conducting": {"300 K": [845, 647, 448, 249], "600 K": [885, 687, 488, 287], "900 K": [900, 701, 502, 302]}, "second": {"300 K": [778, 579, 380, 177], "600 K": [805, 607, 408, 206], "900 K": [849, 650, 452, 256]}, "third": {"300 K": [767, 568, 370, 170], "600 K": [830, 632, 433, 237], "900 K": [910, 712, 514, 320]}}, "conductivity_over_relaxation_time_1e18_per_ohm_m_s": {"300 K": [0.003, 0.03, 0.3, 3.0], "600 K": [0.003, 0.03, 0.3, 3.1], "900 K": [0.0031, 0.031, 0.31, 3.1]}, "conductivity_over_relaxation_time_by_axis_1e18_per_ohm_m_s": {"best conducting": {"300 K": [0.0068, 0.068, 0.68, 7.0], "600 K": [0.0078, 0.078, 0.78, 8.0], "900 K": [0.0082, 0.082, 0.82, 8.3]}, "second": {"300 K": [0.0015, 0.015, 0.15, 1.4], "600 K": [0.00092, 0.0092, 0.091, 0.84], "900 K": [0.0007, 0.007, 0.069, 0.65]}, "third": {"300 K": [0.00064, 0.0064, 0.063, 0.55], "600 K": [0.00041, 0.0041, 0.04, 0.38], "900 K": [0.00038, 0.0038, 0.038, 0.37]}}, "fermi_level_below_the_valence_band_top_eV": {"300 K": [-0.19, -0.14, -0.07, -0.01], "600 K": [-0.42, -0.31, -0.19, -0.06], "900 K": [-0.66, -0.48, -0.31, -0.12]}, "conductivity_mass_in_electron_masses": {"300 K": [9.5, 9.5, 9.5, 9.5], "600 K": [9.3, 9.3, 9.3, 9.2], "900 K": [9.1, 9.1, 9.1, 9.1]}, "seebeck_mass_in_electron_masses": {"300 K": [13, 13, 13, 13], "600 K": [9.6, 9.6, 9.5, 9.2], "900 K": [7.5, 7.5, 7.5, 7.3]}, "highest_power_factor_over_relaxation_time_1e10_W_per_m_K2_s": {"300 K": 16, "600 K": 24, "900 K": 28}, "doping_at_that_power_factor_per_cm3": {"300 K": 1e+21, "600 K": 1e+21, "900 K": 1e+21}, "seebeck_coefficient_at_that_power_factor_microvolt_per_K": {"300 K": 233, "600 K": 278, "900 K": 299}, "gap_of_these_bands_eV": 4.89}, "structure": {"cell": {"a": 13.281, "b": 3.954, "c": 7.047, "beta": 106.57}, "sites": [["Lu", "4i", 0.1962, 0, 0.2915], ["Nb", "4i", 0.0987, 0, 0.7102], ["O", "4i", 0.0496, 0, 0.3675], ["O", "4i", 0.1332, 0, 0.9779], ["O", "4i", 0.243, 0, 0.6415], ["O", "4i", 0.3753, 0, 0.3069]], "relaxed_in": "r²SCAN", "starting_structure": "a calculated one from the Materials Project"}, "ground_state": {"method": "r²SCAN", "program": "dft", "energy_above_hull_meV_per_atom": 85, "magnetic_order": "none"}, "notes_on_the_results": {"notes": ["The holes are so heavy that they may hop rather than move in bands, which the calculation assumes.", "HSE06's levels were calculated at every k-point. A rough fit to them, from r²SCAN's bands, served only to choose the first of those k-points.", "The bands have a gap of 4.89 eV, against a gap of 3.64 eV in r²SCAN with spin–orbit coupling.", "Within 0.3 eV of their top, the valence bands have maxima at the zone-boundary point k = (0.5, 0.5, 0) (one valley), at the zone-boundary point k = (0.5, 0.5, 0) (one valley, 0.02 eV lower) and at a point near k = (0.54, 0.31, −0.38) (4 valleys, 0.29 eV lower). Here k is in the reciprocal axes of the conventional cell. Valleys with a barrier of under 15 meV between them count as one. Where two bands cross, the interpolation can make the crossing look like a valley.", "The sums count the calculated bands' states within 1.2 eV of the band edges, with BoltzTraP2's limit on the Fermi function's argument (fd._FD_XMAX) set to 60. For the second set, our script finds the mean squared velocity at each energy in bins of 0.005 meV, on up to eight randomly shifted k-meshes.", "BoltzTraP2 interpolated the bands from 162 k-points that symmetry leaves distinct, and misses further points near the edges by about 2 meV. As a check, the sums were repeated with those further points in the interpolation, with other random shifts. That changes the given tables of Seebeck coefficients and conductivities by 4% or less, with a coefficient's size taken as at least 86 μV/K and at most 500.", "The values without an axis are for grains of all orientations side by side. In so low a symmetry the axes are the conductivity's principal ones, which are found anew at each doping and temperature. It can conduct under 5% as well along the third as it does at best, so the coefficient there is of little use.", "The highest power factor is sought among the dopings of 10¹⁷ to 10²¹ per cm³ that give the coefficient the carriers' own sign, and leave the Fermi level within 0.5 eV of the gap. At 300, 600 and 900 K it is still rising at one of those limits.", "The remaining notes are on the crystal's structure and ground state.", "The crystal lies 85 meV per atom above another structure of this formula, one from the Materials Project in space group C2/c."]}, "run_times": {"this_property": ["r²SCAN+SOC single point with band energies, 6 runs (12 atoms, 72 k-points): from 14 s (bands at 12 k-points) to 72 s (bands at 72 k-points) on 16 vCPUs (Intel Xeon), summing to 3.0 min.", "Gaussian-process model of a hybrid's correction to the bands, 5 runs: 2 to 4 s each on 4 vCPUs (Intel Xeon), summing to 14 s.", "HSE06+SOC single point with band energies, 4 runs (12 atoms, 30 k-points, light settings): from 64 s to 2.3 min (both of those: bands at 12 k-points) on 16 vCPUs, summing to 6.5 min.", "HSE06+SOC single point with band energies, 4 runs (12 atoms, 30 k-points, light settings): from 2.1 min (bands at 10 k-points) to 7.8 min (bands at 96 k-points) on 16 vCPUs (Intel Xeon), summing to 25 min.", "BoltzTraP2, band interpolation and Boltzmann transport, 2 runs (12 atoms, 13 bands): 32 s (162 irreducible k-points) and 32 s (202 irreducible k-points) on 4 vCPUs (AMD EPYC).", "BoltzTraP2, band interpolation and search for valleys (12 atoms, 13 bands, 162 irreducible k-points): 3 s on 4 vCPUs (AMD EPYC).", "Together these used 9.2 vCPU-hours."]}}